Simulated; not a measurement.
{"formula": "SeO2", "space_group": "Pmc2_1", "property": "Seebeck coefficient against doping and temperature", "of": {"carriers": "electrons"}, "method": {"name": "Boltzmann equation at a constant relaxation time, on r²SCAN's bands with spin–orbit coupling and without rVV10", "program": "The DFT code and BoltzTraP2 26.3.1", "known_error": "In our only tests with gaps over 1 eV in r²SCAN, on three oxides and TiCoSb, whose gaps reach 2.2 eV, it fell short of all 14 measured coefficients, typically by a third. Our checks add no k-points between the lines that a note describes, so a value can occasionally be off by several times what they show, above all where many bands cross near an edge, as in a supercell."}, "notes": ["Each mass is that of one parabolic band with as many electrons and the same conductivity or Seebeck coefficient.", "The values without an axis are for grains of all orientations side by side.", "While one sign of carrier conducts, the coefficient depends on how the relaxation time changes with energy, and not on its length. The second set of values has scattering in proportion to the density of states, which in doped crystals missed measurements by more, nearly always falling short, and sometimes had the wrong sign.", "The highest power factor is sought among the dopings of 10¹⁷ to 10²¹ per cm³ that give the coefficient the carriers' own sign, and leave the Fermi level within 0.5 eV of the gap.", "Doping only moves the Fermi level in the static crystal's bands, which is crude at 10²¹ per cm³. Phonon drag and polarons are left out, and whether the crystal can be so doped or so heated isn't calculated.", "The remaining notes are on the crystal's structure and ground state.", "The gap in r²SCAN+rVV10 is typically 20 to 30% too narrow, by our tests."], "structure": {"cell": {"a": 5.081, "b": 4.496, "c": 14.602}, "sites": [["Se", "2a", 0, 0.0252, 0], ["Se", "2a", 0, 0.4576, 0.2522], ["Se", "2b", 0.5, 0.1651, 0.6892], ["Se", "2b", 0.5, 0.4123, 0.9418], ["O", "2a", 0, 0.1024, 0.2321], ["O", "2a", 0, 0.3264, 0.474], ["O", "2b", 0.5, 0.0254, 0.5864], ["O", "2b", 0.5, 0.4428, 0.3397], ["O", "4c", 0.249, 0.4409, 0.669], ["O", "4c", 0.2502, 0.1366, 0.9195]], "relaxed_in": "r²SCAN+rVV10", "starting_structure": "a calculated one from the Materials Project"}, "values": {"net_doping_per_cm3": [1e+18, 1e+19, 1e+20, 1e+21], "seebeck_coefficient_microvolt_per_K": {"300 K": [-580, -382, -188, -52], "600 K": [-660, -462, -266, -97], "900 K": [-714, -516, -319, -138]}, "seebeck_coefficient_with_scattering_by_density_of_states_microvolt_per_K": {"300 K": [-545, -348, -160, 4], "600 K": [-610, -412, -214, -27], "900 K": [-655, -457, -259, -67]}, "seebeck_coefficient_by_axis_microvolt_per_K": {"a": {"300 K": [-579, -381, -186, -47], "600 K": [-656, -458, -262, -93], "900 K": [-711, -512, -316, -135]}, "b": {"300 K": [-587, -390, -196, -63], "600 K": [-670, -472, -276, -103], "900 K": [-719, -521, -324, -138]}, "c": {"300 K": [-557, -360, -177, null], "600 K": [-669, -471, -279, null], "900 K": [null, null, null, null]}}, "conductivity_over_relaxation_time_1e18_per_ohm_m_s": {"300 K": [0.026, 0.26, 2.6, 20], "600 K": [0.023, 0.22, 2.2, 16], "900 K": [0.017, 0.17, 1.6, 13]}, "conductivity_over_relaxation_time_by_axis_1e18_per_ohm_m_s": {"a": {"300 K": [0.057, 0.57, 5.7, 41], "600 K": [0.048, 0.48, 4.6, 33], "900 K": [0.035, 0.35, 3.4, 26]}, "b": {"300 K": [0.018, 0.19, 1.9, 17], "600 K": [0.017, 0.17, 1.7, 14], "900 K": [0.013, 0.13, 1.3, 10]}, "c": {"300 K": [0.0036, 0.035, 0.32, null], "600 K": [0.0029, 0.029, 0.28, null], "900 K": [null, null, null, null]}}, "fermi_level_above_the_conduction_band_bottom_eV": {"300 K": [-0.11, -0.05, 0.02, 0.17], "600 K": [-0.28, -0.16, -0.03, 0.14], "900 K": [-0.48, -0.3, -0.12, 0.09]}, "conductivity_mass_in_electron_masses": {"300 K": [1.1, 1.1, 1.1, 1.4], "600 K": [1.2, 1.3, 1.3, 1.7], "900 K": [1.7, 1.7, 1.7, 2.2]}, "seebeck_mass_in_electron_masses": {"300 K": [2.0, 2.0, 1.9, 1.8], "600 K": [1.8, 1.8, 1.8, 1.7], "900 K": [1.8, 1.8, 1.8, 1.8]}, "highest_power_factor_over_relaxation_time_1e10_W_per_m_K2_s": {"300 K": 9.5, "600 K": 20, "900 K": 26}, "doping_at_that_power_factor_per_cm3": {"300 K": 1e+20, "600 K": 4e+20, "900 K": 6e+20}, "seebeck_coefficient_at_that_power_factor_microvolt_per_K": {"300 K": -158, "600 K": -166, "900 K": -180}, "gap_of_these_bands_eV": 4.07}, "ground_state": {"method": "r²SCAN+rVV10", "program": "dft", "energy_above_hull_meV_per_atom": 0, "magnetic_order": "none"}, "notes_on_the_results": {"notes": ["The bands have a gap of 4.07 eV, against a gap of 4.09 eV without spin–orbit coupling.", "The sums count the calculated bands' states within 1.2 eV of the band edges, with BoltzTraP2's limit on the Fermi function's argument (fd._FD_XMAX) set to 60. For the second set, our script finds the mean squared velocity at each energy in bins of 0.005 meV, on up to eight randomly shifted k-meshes.", "BoltzTraP2 interpolated the bands from 567 k-points that symmetry leaves distinct, and misses further points near the edges by about 1 meV. The crystal's lattice planes lie up to 14.6 Å apart, so each k-point near a band edge was put on a line of 16 across the zone, at right angles to those planes. As a check, the sums were repeated with lines of half as many, and with a Fourier series that is smoother from one line to the next, each time with other random shifts. That changes the given tables of Seebeck coefficients and conductivities by 5% or less, with a coefficient's size taken as at least 86 μV/K and at most 500. Any that it changes by over 5%, or doesn't give, is null, as is an axis's coefficient wherever its conductivity is. So is any mass or power factor that rests on one, or itself changes by over 10%, or whose best doping isn't settled."]}, "run_times": {"this_property": ["r²SCAN single point (24 atoms, 32 k-points): 18 s on 4 vCPUs (AMD EPYC).", "r²SCAN single point (24 atoms, 120 k-points): 14 s on 16 vCPUs (AMD EPYC).", "r²SCAN single point with band energies (24 atoms, 32 k-points, bands at 59 k-points): 22 s on 16 vCPUs (AMD EPYC).", "r²SCAN single point with band energies, 2 runs (24 atoms, 32 k-points): 23 s (bands at 7 k-points) and 24 s (bands at 11 k-points) on 4 vCPUs (AMD EPYC).", "r²SCAN+SOC single point with band energies, 3 runs (24 atoms, 32 k-points): from 47 s (bands at 33 k-points) to 93 s (bands at 95 k-points) on 16 vCPUs (AMD EPYC), summing to 3.8 min.", "r²SCAN+SOC single point with band energies, 3 runs (24 atoms, 32 k-points): from 4.1 min to 5.2 min (both of those: bands at 138 k-points) on 16 vCPUs (Intel Xeon), summing to 14 min.", "BoltzTraP2, band interpolation and Boltzmann transport, 3 runs (24 atoms, 46 bands): from 35 s (306 irreducible k-points) to 58 s (567 irreducible k-points) on 4 vCPUs (AMD EPYC), summing to 2.5 min.", "Together these used 5.2 vCPU-hours."]}}